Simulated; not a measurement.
{"formula": "Tl2AgBrCl3", "space_group": "Amm2", "property": "orbital make-up of the electronic states", "method": {"name": "r²SCAN+rVV10, with Löwdin's projections of the states", "program": "our DFT code", "known_error": "In our tests on 61 crystals, our DFT code and VASP agreed within 0.05 eV on a centre and 1 point on a share nine times in ten, but another choice of orbitals often changes a share by 10 to 60% of itself, and typically moves a centre by 0.1 eV, or by 0.3 for an early metal's d and 0.7 for a metal's p."}, "notes": ["Our DFT code projects the states on free atoms' orbitals, made orthogonal by Löwdin's method, and our own script averages over energy, so counts and shares are approximate.", "A shell's centre is the mean energy of the middle 80% of its filled states, over all its element's atoms, and its marks are the means around their 10% and 90% points. Its count includes its share of the bonds, so a formally empty shell has one too.", "The shares of the highest filled and the lowest empty state are means over any states that are degenerate with them. Those within 0.3 eV can differ, since a flatter band nearby can outweigh that state.", "The rest of the states lies in shells that aren't named, such as most elements' outer s, or in no orbital, as between the atoms. Most metals' empty p shells aren't projected on, so their neighbours' counts and shares take in part of that weight.", "These states are calculated without spin–orbit coupling, which would split Br 4p and Tl 6p.", "The remaining notes are on the crystal's structure and ground state.", "Without a U, the gap in r²SCAN+rVV10 of a compound with moments on an open d shell can be several times too narrow.", "r²SCAN+rVV10 can choose the wrong magnetic order, or give one to a crystal that really has none."], "structure": {"cell": {"a": 4.069, "b": 10.519, "c": 10.141}, "sites": [["Tl", "4d", 0, 0.241, 0], ["Ag", "2b", 0.5, 0, 0.2525], ["Br", "2b", 0.5, 0, 0.5053], ["Cl", "2b", 0.5, 0, 0.01], ["Cl", "4e", 0.5, 0.2317, 0.2516]], "relaxed_in": "r²SCAN+rVV10", "starting_structure": "a calculated one from the Open Quantum Materials Database"}, "values": {"filled_shells": {"Tl 6s": {"electrons_per_atom": 2.0, "centre_eV": -3.4, "lower_mark_eV": -5.2, "upper_mark_eV": -0.7}, "Tl 6p": {"electrons_per_atom": 0.8, "centre_eV": null, "lower_mark_eV": null, "upper_mark_eV": -1.6}, "Ag 4d": {"electrons_per_atom": 9.5, "centre_eV": -3.95, "lower_mark_eV": -5.1, "upper_mark_eV": -2.1}, "Br 4p": {"electrons_per_atom": 5.3, "centre_eV": -2.01, "lower_mark_eV": -4.3, "upper_mark_eV": -0.7}, "Cl 3p": {"electrons_per_atom": 5.4, "centre_eV": -2.55, "lower_mark_eV": -4.7, "upper_mark_eV": -1.1}}, "shares_within_0.3_eV_of_the_valence_band_top_percent": {"Cl 3p": 46, "Br 4p": 23, "Ag 4d": 21, "Tl 6s": 8, "Tl 6p": 1, "the rest": 1}, "shares_within_0.3_eV_of_the_conduction_band_bottom_percent": {"Cl 3p": 46, "Ag 4d": 31, "Br 4p": 21, "Tl 6p": 1, "the rest": 2}, "shares_of_the_highest_filled_state_percent": {"Tl 6s": 39, "Cl 3p": 37, "Br 4p": 20, "Ag 4d": 4}, "shares_of_the_lowest_empty_state_percent": {"Cl 3p": 44, "Ag 4d": 31, "Br 4p": 20, "Tl 6p": 1, "the rest": 2}}, "ground_state": {"method": "r²SCAN+rVV10", "program": "our DFT code", "energy_above_hull_meV_per_atom": 83, "magnetic_order": "antiferromagnetic"}, "notes_on_the_results": {"notes": ["Part of Tl 6p lies far down, among the s bands, which pull its lower mark down to −14.9 eV, and can pull its centre too, which comes out at −5.15 eV, so neither is given as a value.", "Energies are from the valence-band top, and states are counted down to −12 eV, or −17 for Tl 6s, Tl 6p, Br 4p and Cl 3p. A shell may have gaps between its marks, so its centre is a mean and needn't be a level. Weight in a distant band can pull a mark far out, and the centre too."]}, "run_times": {"this_property": ["Our DFT code, r²SCAN+rVV10 single point with density of states (14 atoms, 5×5×5 k-mesh, 9×9×9 k-mesh for the density of states, spin-polarised): 2.5 min on 16 vCPUs (Intel Xeon)."]}}